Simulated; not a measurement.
{"formula": "TlAgNpCl6", "space_group": "P-31c", "property": "band gap", "method": {"name": "HSE06, without phonons or spin–orbit coupling", "program": "dft", "known_error": "We have no test on such magnets, and in our tests on four magnetic dioxides of actinides HSE06 missed the measured gap by 0.3 eV on average."}, "notes": ["HSE06's band edges were sought on its k-mesh, at points where the ground state's bands lie at or near their edges, and where its own levels pointed to a narrower gap. So a place that symmetry doesn't fix is usually taken from those bands, and is only rough.", "Spin–orbit coupling, which is left out, splits a partly filled f shell, and may change this gap markedly.", "Coordinates of k are in the reciprocal axes of the conventional cell.", "The remaining notes are on the crystal's structure and ground state.", "A partly filled 5f shell has several states in r²SCAN, and a calculation can end in one that is up to 0.1 eV per atom above the lowest, with another gap and another ranking of the magnetic orders.", "The ground state's moments on neptunium are the spins alone, without the orbital moments that spin–orbit coupling brings. The real moments on neptunium, and their order, may be quite different, or they may vanish.", "r²SCAN puts the filled 5f levels of neptunium too high and the empty ones too low, so the real gap may be much wider than r²SCAN's, as it was by 1.5 to 2 eV in our tests of three dioxides.", "r²SCAN+rVV10 can choose the wrong magnetic order, or give one to a crystal that really has none."], "caution": "Some of these results are doubtful; see the notes after them.", "structure": {"cell": {"a": 6.845, "c": 13.734}, "sites": [["Tl", "2b", 0, 0, 0], ["Ag", "2c", "1/3", "2/3", 0.25], ["Np", "2d", "2/3", "1/3", 0.25], ["Cl", "12i", 0.0131, 0.3692, 0.6379]], "relaxed_in": "r²SCAN+rVV10", "starting_structure": "a calculated one from the Alexandria database"}, "values": {"band_gap_eV": 2.58, "gap_type": "direct", "valence_top_at": "near k = (0.33, 0.33, 0.44)", "conduction_bottom_at": "near k = (0.33, 0.33, 0.44)", "least_direct_gap_eV": 2.58, "band_gap_with_spin_orbit_eV": null}, "ground_state": {"method": "r²SCAN+rVV10", "program": "dft", "energy_above_hull_meV_per_atom": 27, "band_gap_eV": 1.39, "band_gap_with_spin_orbit_eV": 1.31, "magnetic_order": "ferromagnetic", "kind_of_order_is_decided_in_this_method": false}, "notes_on_the_results": {"notes": ["Both edges belong to the majority spin.", "The conduction bands are as low at M, to within 0.01 eV.", "HSE06's state is the lower of two that were found with the d or f orbitals filled differently, by 114 meV per atom.", "HSE06 with spin–orbit coupling isn't set up here for magnets. The change that the coupling makes in r²SCAN+rVV10 would leave a gap of 2.50 eV, but what it does to this partly filled shell there needn't hold in HSE06.", "The remaining notes are on the crystal's structure and ground state.", "The magnetic order is undecided, since the lowest states are too close to rank with confidence.", "The gap depends on the order: in r²SCAN+rVV10 and on the same k-points, another state, with opposed spins and no net moment, has a gap that is 0.06 eV wider."]}, "run_times": {"this_property": ["HSE06 single point with band energies (18 atoms, 18 k-points, bands at 4 k-points, spin-polarised): 3.2 min on 16 vCPUs (AMD EPYC).", "HSE06 single point with band energies (18 atoms, 18 k-points, bands at 4 k-points, spin-polarised): 3.1 min on 32 vCPUs (Intel Xeon).", "PBEsol+U single point, 6 runs (18 atoms, 12 k-points, spin-polarised): 24 s to 5.2 min each on 4 vCPUs (Intel Xeon), summing to 19 min.", "PBEsol+U search for the lowest filling of the orbitals (18 atoms, 12 k-points, spin-polarised, light settings): 14 min on 4 vCPUs (Intel Xeon).", "Together these used 4.8 vCPU-hours."]}}